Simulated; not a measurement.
{"step": "SiH2OC(CH3)(CHC(CH3)(O))* → SiHOC(CH3)(CHC(CH3)(O))* + H*", "face": "Mo(321)", "about": "Part of a network of reactions for the thermal atomic layer deposition of Mo on itself. The slab was cut from the crystal at rev-vdW-DF2's lattice (a = 3.149 Å), and is 8.2 Å thick, with its lowest 45% of atoms held. It has narrow (110) terraces, between close-packed steps. In rev-vdW-DF2's tests of this slab with Cl, CO and an adatom, a finer k-mesh than the energies' moved an energy of adsorption by up to 0.02 eV (0.9%), a wider cell (where the site was the same) by 0.010 eV (0.5%), and more held layers by 0.007 eV (0.4%), where the percentages are of those energies' mean size.", "method": "Plane-wave PAW DFT in our DFT code. rev-vdW-DF2 made the structures and vibrations, from starts that learned potentials proposed, and r²SCAN+rVV10, optB88-vdW and RPBE are single points on those structures. optB88-vdW is close kin to rev-vdW-DF2, so their agreement shows little, and RPBE has no dispersion, so it binds large fragments too weakly. A star marks what is adsorbed. Each fragment is alone in its cell on a clean face, where a film that grows is crowded and rough. Energies are electronic, with no zero-point energy unless they say so. The slab is Mo66, with its lowest 30 atoms held, in a cell of 1.11 nm² by 25 Å, with a dipole correction. Its k-mesh is 2×2 shifted for structures and 3×3 for energies, which are extrapolated from a Gaussian smearing of 0.2 eV. Each energy had a search for lower electronic states. rev-vdW-DF2's also tested for a magnet, and the other methods have spin only where it found one. Wavenumbers are with the slab held still, so by the reduced mass the stretch of a bond to one of its atoms is too low, by up to about half where that atom is much the lighter. Reactants and products are each at their lowest found, and apart, from runs that aren't among those timed here. Atoms count as bonded within 1.22 times the sum of their covalent radii plus 0.1 Å, and hollows of different stacking aren't told apart.", "search": "The learned potential PET-MAD began 18 scans and 40 guesses with the bonds half made, and refined the lowest, which it also tried at 24 other places. Another learned potential climbed from 32 copies of the lowest tops. DFT tried 2 of the lowest paths, and a lower one may exist. Moves between sites and conformers are taken to be faster than the step. One calculator jumped between all these structures, which is the likely cause of any warning on its trajectory's energy.", "known_errors": ["Against 15 barriers of small molecules on Ru, Rh, Ir and NiAl, derived from measurements (three are those of functionals that match molecular beams, one of them RPBE), the mean absolute error was 0.41 eV (46% of the mean size) in rev-vdW-DF2, 0.50 (55%) in r²SCAN+rVV10, 0.35 (39%) in optB88-vdW and 0.16 (18%) in RPBE. On average rev-vdW-DF2 put the 7 from the gas 0.56 eV (77%) too low, the 5 splittings on the surface 0.29 eV (31%) too low and the 3 recombinations 0.28 eV (22%) too high. In rev-vdW-DF2, 29 differences between them of over 0.2 eV (0.87 on average) were 58% off, and 86% had the right sign. So rev-vdW-DF2 missed our pass mark (0.2 eV and 25%, with differences under 50% off and 85% right in sign). RPBE met it. Trends between faces are barely tested. No measured case had a halogen, a precursor or a large ligand, or was on Mo or a silicide.", "A random 162 steps were searched again on PET-MAD alone, about three times as hard and from another seed. In rev-vdW-DF2 its top was over 0.1 eV lower (about 14% of a typical barrier) in 24, and that much higher in 11. Only 10 of the lower ones were converged saddles that lead to the products, and those were at most 0.5 eV lower.", "As a test of the program alone, VASP made r²SCAN+rVV10 single points on the same structures for 1099 steps of smaller fragments without spin. Its barriers differed from our DFT code's by a mean 0.004 eV (0.6% of their mean size), and by at most 0.03."], "outcome": "The top is a saddle that was converged on DFT's forces, with a negative curvature along its mode. DFT relaxations from its two sides gave the structures before and after it. Those could stop at 0.05 eV/Å, so either may be a shelf and no true minimum.", "top_above_the_reactants_eV": {"rev-vdW-DF2": 0.14, "r²SCAN+rVV10": 0.16, "optB88-vdW": 0.16, "RPBE": 0.14, "range": "0.02 eV, 13% of their mean size (0.02 eV without RPBE)"}, "reaction_energy_eV": {"rev-vdW-DF2": -0.42, "r²SCAN+rVV10": -0.53, "optB88-vdW": -0.49, "RPBE": -0.87, "range": "0.45 eV, 78% of their mean size (0.11 eV without RPBE)", "signs": "agree"}, "rates": {"about": "By transition-state theory, at kT/h over the highest in free energy of the top and the two sides, with no tunnelling, diffusion or count of equivalent paths. Where two fragments meet, a constant is per site, and is to be multiplied by both coverages. The adsorbate's atoms vibrate harmonically on a rigid slab, with imaginary modes and those under 50 cm⁻¹ raised to that, which understates the entropy of what is loosely bound.", "°C": [200, 300, 400], "forward": {"rev-vdW-DF2_zero_point_change_to_the_top_eV": -0.07, "rev-vdW-DF2_prefactor_over_the_top_at_300_°C_per_s": "1.3e+13", "log10_rate_constant_per_s": {"rev-vdW-DF2": [12.3, 12.5, 12.6], "r²SCAN+rVV10": [12.0, 12.3, 12.5], "optB88-vdW": [12.1, 12.4, 12.5], "RPBE": [12.3, 12.5, 12.7], "range": [0.3, 0.2, 0.2], "range_without_RPBE": [0.3, 0.2, 0.1]}}, "backward": {"rev-vdW-DF2_zero_point_change_to_the_top_eV": -0.07, "rev-vdW-DF2_prefactor_over_the_top_at_300_°C_per_s": "1.9e+12", "log10_rate_constant_per_s": {"rev-vdW-DF2": [7.0, 8.0, 8.6], "r²SCAN+rVV10": [5.6, 6.8, 7.7], "optB88-vdW": [6.2, 7.3, 8.0], "RPBE": [2.3, 4.1, 5.3], "range": [4.7, 3.9, 3.3], "range_without_RPBE": [1.4, 1.2, 0.9]}}}, "in_rev-vdW-DF2": {"apart": {"SiH2OC(CH3)(CHC(CH3)(O))*": "C to 2 Mo; O to 2 Mo; C to 3 Mo; H to 1 Mo (×3); C to 1 Mo; Si to 6 Mo", "SiHOC(CH3)(CHC(CH3)(O))*": "C to 1 Mo (×3); O to 2 Mo; C to 2 Mo; H to 1 Mo (×2); Si to 6 Mo", "H*": "H to 2 Mo"}, "along_the_path": {"before": {"eV_against_the_top_on_the_structures_mesh": -0.14, "parting_Si15–H17_Å": 1.69, "bonded": "C to 2 Mo; O to 2 Mo; C to 3 Mo; H to 1 Mo (×3); C to 1 Mo; Si to 6 Mo"}, "top": {"eV_against_the_top_on_the_structures_mesh": 0.0, "parting_Si15–H17_Å": 2.08, "bonded": "C to 2 Mo; O to 2 Mo; C to 3 Mo; H to 1 Mo (×3); C to 1 Mo; Si to 6 Mo"}, "after": {"eV_against_the_top_on_the_structures_mesh": -0.49, "parting_Si15–H17_Å": 3.42, "bonded": "C to 2 Mo; O to 2 Mo; C to 3 Mo; H to 1 Mo (×2); C to 1 Mo; Si to 6 Mo; H to 3 Mo"}}, "at_the_top": {"bonds_to_the_slab_Å": {"C5–Mo(s)": [2.18, 2.56], "O6–Mo(s)": [2.05, 2.23], "C7–Mo(s)": [2.38, 2.45, 2.63], "H8–Mo(s)": [2.09], "C9–Mo(s)": [2.24], "Si15–Mo(s)": [2.51, 2.54, 2.64, 2.94, 2.95, 3.1], "H16–Mo(s)": [1.94], "H17–Mo(s)": [1.81]}, "own_bonds_Å": {"C1–C5": 1.53, "C5–O6": 1.41, "C5–C7": 1.52, "C7–C9": 1.49, "C9–C10": 1.51, "C9–O14": 1.42, "O14–Si15": 1.7, "Si15–H16": 1.65}, "bader_charge_e": -1.94, "bader_charges_e": {"C1": -0.01, "C5": 0.23, "O6": -1.05, "C7": -0.34, "C9": 0.29, "C10": 0.03, "O14": -1.3, "Si15": 1.15}, "work_function_eV": {"clean": 4.45, "with_it": 4.26}, "d_band_centre_of_the_bonded_atoms_when_clean_eV": -0.2, "largest_move_of_a_slab_atom_Å": 0.16, "wavenumbers_cm-1": "656i 109 121 134 160 174 209 227 241 262 271 296 301 347 359 390 394 454 523 531 545 647 685 762 799 906 965 969 999 1007 1042 1101 1148 1179 1194 1221 1333 1336 1356 1376 1396 1413 1423 1565 2513 2706 2853 2912 2918 2986 3029", "structure_Å": "C1 0.00 0.00 2.19; H2 0.36 -0.21 3.22; H3 -1.07 -0.35 2.18; H4 -0.01 1.08 1.98; C5 0.85 -0.79 1.20; O6 0.71 -2.15 1.53; C7 2.20 -0.14 0.94; H8 2.05 0.95 1.25; C9 3.48 -0.58 1.57; C10 4.08 0.32 2.63; H11 3.54 0.19 3.59; H12 5.14 0.07 2.79; H13 4.00 1.39 2.35; O14 3.57 -1.92 2.00; Si15 4.10 -2.93 0.75; H16 3.96 -4.35 1.56; H17 6.17 -3.15 0.86; Mo(s) 1.08 -0.77 -1.35; Mo(s) -0.89 -1.52 0.10; Mo(s) 1.13 -3.49 0.04; Mo(s) 2.10 1.67 -0.70; Mo(s) 4.01 -0.31 -0.59; Mo(s) 5.08 -4.56 -1.50; Mo(s) 3.06 -2.69 -1.53; Mo(s) 6.07 -2.17 -0.65; Mo(s) 3.15 -5.30 0.08"}}, "run_times": ["a search for a fragment's poses with the learned potential PET-MAD (83 atoms): 831 s on 16 vCPUs (AMD EPYC).", "a search for a step's saddles with the learned potential PET-MAD (83 atoms): 414 s on 16 vCPUs (AMD EPYC).", "rev-vdW-DF2 search for a saddle and its ends in our DFT code, with the learned potential PET-MAD choosing the steps (83 atoms): 1,126 s on 16 vCPUs (AMD EPYC).", "rev-vdW-DF2 relaxation of a slab in our DFT code (66 atoms): 29 s on 16 vCPUs (AMD EPYC).", "rev-vdW-DF2 single point on a slab in our DFT code, with a search for lower electronic states, 3 runs (66 to 83 atoms): 16 to 362 s each on 16 vCPUs (AMD EPYC).", "r²SCAN+rVV10 single point on a slab in our DFT code, with a search for lower electronic states, 2 runs (66 to 83 atoms): 117 to 207 s each on 16 vCPUs (AMD EPYC).", "optB88-vdW single point on a slab in our DFT code, with a search for lower electronic states, 2 runs (66 to 83 atoms): 36 to 96 s each on 16 vCPUs (AMD EPYC, Intel Xeon).", "RPBE single point on a slab in our DFT code, with a search for lower electronic states, 2 runs (66 to 83 atoms): 34 to 70 s each on 16 vCPUs (AMD EPYC, Intel Xeon).", "searches for saddles and their ends with a learned potential, and not DFT (83 atoms): 18 s on one shared H100.", "rev-vdW-DF2 force constants of an adsorbate by finite differences in our DFT code, 3 runs (83 atoms): 700 to 1,481 s each on 16 vCPUs (AMD EPYC, Intel Xeon)."]}